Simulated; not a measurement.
{"formula": "FeZr3F15", "space_group": "R-3c", "property": "effective masses", "method": {"name": "r²SCAN+U without spin–orbit coupling or phonons, as the bare bands' conductivity masses, averaged over each edge's carriers at 300 K", "program": "The DFT code and BoltzTraP2 26.3.1"}, "notes": ["A carrier's mass is the harmonic mean over directions.", "The distance to the next band is the least at one k-point, among the states within 0.1 eV of the edge.", "A density-of-states mass is that of one band with both spins which would hold as many carriers.", "The moments are held in their order, which a real crystal may have lost at 300 K. Another order, even of nearly the same energy, can halve or double a heavy mass.", "Values are capped at 50 mₑ. A heavier mass is only rough, and the interpolation's noise can make it far too light.", "These masses can depend strongly on the U, and with the same U two codes differed by a quarter in one of our tests. Real carriers in such a crystal may hop as small polarons, which are left out.", "Coordinates of k are in the reciprocal axes of the conventional cell.", "The remaining notes are on the crystal's structure and ground state.", "In our tests on five chlorides and bromides, the gap in r²SCAN with a U was up to 1.5 eV too narrow. We have tested no fluoride, whose gap may be several eV too narrow.", "r²SCAN+U can choose the wrong magnetic order, or give one to a crystal that really has none."], "caution": "Some of these results are doubtful; see the notes after them.", "structure": {"cell": {"a": 11.95, "c": 11.059}, "sites": [["Fe", "6a", 0, 0, 0.25], ["Zr", "18e", 0.432, 0, 0.25], ["F", "18e", 0.7077, 0, 0.25], ["F", "36f", 0.0579, 0.4808, 0.6227], ["F", "36f", 0.0734, 0.155, 0.1486]], "relaxed_in": "r²SCAN+U (U = 2.5 eV on Fe)", "starting_structure": "a guess, made by putting other elements into another crystal's structure, and relaxing or resizing it with learned potentials"}, "values": {"electron_mass_mₑ": "over 50", "electron_masses_by_direction_mₑ": {"in the ab plane": "over 50", "along c": "over 50"}, "electron_density_of_states_mass_mₑ": 31, "effective_density_of_conduction_states_at_300_K_per_cm3": 4.4e+21, "conduction_bottom_at": "zone-boundary point k = (0.5, 0.5, 0)", "distance_to_the_next_conduction_band_of_its_spin_eV": 0.0, "distance_to_the_conduction_bottom_of_the_other_spin_eV": 1.85, "hole_mass_mₑ": 10, "hole_masses_by_direction_mₑ": {"in the ab plane": 9.8, "along c": 12}, "hole_density_of_states_mass_mₑ": 14, "effective_density_of_valence_states_at_300_K_per_cm3": 1.3e+21, "valence_top_at": "zone-boundary point k = (0.5, 0.5, 0)", "distance_to_the_next_valence_band_of_its_spin_eV": 0.0, "distance_to_the_valence_top_of_the_other_spin_eV": 0.2}, "ground_state": {"method": "r²SCAN+U", "program": "dft", "energy_above_hull_meV_per_atom": 5, "magnetic_order": "ferromagnetic", "kind_of_order_is_decided_in_this_method": false}, "notes_on_the_results": {"notes": ["Electrons, whose edge lies at the zone-boundary point k = (0.5, 0.5, 0): 130 mₑ in the ab plane and 200 along c, with a harmonic mean of 140. Their density-of-states mass, that of one band with both spins which would hold as many carriers as all their valleys do, is 31.4 mₑ. At the edge's own wavevector, the next band of its spin lies 0.02 eV higher. Among the states within 0.1 eV of the edge, that vertical distance falls to zero. The other spin's edge lies about 1.85 eV higher.", "Two bands of one spin meet at the valence top, to within 5 meV.", "The remaining notes are on the crystal's structure and ground state.", "The magnetic order is undecided, since the lowest states are too close to rank with confidence."], "on_the_method": {"known_error": "We have no test on magnets or on bands as narrow as its electrons' and holes', whose masses depend strongly on the functional and the U, and whose real carriers often hop as small polarons."}}, "run_times": {"this_property": ["r²SCAN+U single point with band energies, 8 runs (38 atoms, 100 k-points, spin-polarised): from 16 s (bands at 1 k-point) to 1.9 min (bands at 160 k-points) on 16 vCPUs (AMD EPYC), summing to 9.1 min.", "BoltzTraP2, band interpolation and Boltzmann transport (38 atoms, 30 bands, 116 irreducible k-points): 8 s on 4 vCPUs (AMD EPYC).", "Together these used 2.4 vCPU-hours."]}}